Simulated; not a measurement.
{"formula": "Mg3Pd2PtIn3", "space_group": "P-62m", "property": "optical response and colour of a metal", "method": {"name": "r²SCAN", "program": "dft", "known_error": "In our tests on 21 metals, its reflectance near 633 nm missed the measured one by 4 percentage points in the median, but by 19 to 28 in copper, TiN and AuAl₂, and in an earlier test by 38 in VN."}, "notes": ["The spectrum is that of independent particles, without local fields or spin–orbit coupling. The free electrons' damping isn't calculated, but taken as 0.1 eV. The transitions between bands are smeared by 0.1 eV, and their lifetimes, which would smooth peaks and dips, are left out.", "A reflectance is a flat surface's at normal incidence, and the colour is that of its mirror reflection in daylight. They and ε are means over polarisations. The film is free-standing and has that mean ε, and the sunlight is AM1.5G. The sphere is far smaller than the wavelength, and a value for a range is a mean over photon energy.", "The lowest plasmon is taken as the first energy at which ε₁ rises through zero with an ε₂ under 2, or under 5 if that zero is sharp. The strongest peak of energy loss can lie far higher. Over 8 eV ε₁ often grazes zero, so the plasmon can be many eV wide, and another zero could have counted. Its energy hasn't been tested against measurement."], "values": {"unscreened_plasma_energy_of_free_electrons_eV": 5.1, "least_unscreened_plasma_energy_over_polarisations_eV": 5.0, "polarisation_of_plasmon_and_onset": "none, as they are those of the mean ε", "lowest_plasmon_eV": 11.36, "interband_onset_eV": null, "reflectance_percent": {"450 nm": 58, "550 nm": 63, "633 nm": 71, "650 nm": 71}, "permittivity_at_633_nm": {"ε1": -14, "ε2": 18}, "interband_ε2": {"0.5 eV": 81, "0.75 eV": 53, "1 eV": 49, "1.25 eV": 38, "1.5 eV": 28, "2 eV": 16, "3 eV": 9.3, "5 eV": 6.4}, "plasmonic_quality_−ε1/ε2_at_633_nm": 0.78, "colour_CIELAB": {"L*": 84, "a*": 3, "b*": 6, "C*": 7}, "sunlight_absorbed_by_an_opaque_piece_percent": 31, "daylight_through_a_10_nm_film_percent": 28, "width_of_hyperbolic_range_eV": 0.0, "absorption_of_a_small_sphere_in_water_um2_per_um3": {"400 to 700 nm": 20, "700 to 1350 nm": 3.6}, "mean_interband_ε2_from_800_to_2500_nm": 48}, "structure": {"cell": {"a": 7.586, "c": 3.313}, "sites": [["Mg", "3f", 0.274, 0, 0], ["Pd", "2c", "1/3", "2/3", 0], ["Pt", "1b", 0, 0, 0.5], ["In", "3g", 0.6198, 0, 0.5]], "relaxed_in": "r²SCAN", "starting_structure": "a calculated one from the Alexandria database"}, "ground_state": {"method": "r²SCAN", "program": "dft", "energy_above_hull_meV_per_atom": 41, "magnetic_order": "none"}, "notes_on_the_results": {"notes": ["The free electrons' plasma energy is 5.10 eV (5.1 across c and 5.0 along c). With the transitions between bands, the lowest plasmon lies at 11.36 eV, where the mean ε₁ rises through zero and ε₂, with the free electrons' part, is 1.3.", "The mean ε₂ of the transitions between bands is already over 1 at 0.3 eV, the lowest energy that is looked at, so no onset is given. A clear window, in which it stays under 1 just above the plasmon, is looked for only where the plasmon lies under 5 eV.", "The absorption of a small sphere of it in water has no strong, clear peak between 0.5 and 5 eV, but rises to 84 μm² per μm³ by 5 eV. The sphere's plasmon needs ε₁ near −3.5 and a small ε₂."]}, "run_times": {"this_property": ["r²SCAN single point with independent-particle optics (9 atoms, 468 k-points, 127 bands, k·p interpolation between the k-points): 1.9 min on 4 vCPUs (AMD EPYC)."]}}